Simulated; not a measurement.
{"formula": "WNiPt", "space_group": "Imm2", "property": "relaxed structure and formation energy", "method": {"name": "r²SCAN", "program": "our DFT code", "known_error": "On alloys and other crystals with few anions or none in our tests, it missed measured formation enthalpies by 0.05 eV per atom and volumes by 1.5% on average. Its competing phases and elements may have used any of our builds. Put on one zero, their energies agreed within 0.13 meV per atom in nine of ten, but about one magnetic run in fifty ended in another state."}, "notes": ["A learned potential took the relaxation's first steps, and DFT finished it. No distortion of lower symmetry was looked for, except any that an order of spins or orbitals brings, so the crystal may be unstable against one.", "The values with spin–orbit coupling rest on a further run, with no atom moved. All the others leave it out. In our tests on six compounds, our DFT code and VASP differed by 0.01 eV per atom on average in the coupling's effect on the formation energy.", "The hull is built from a list of measured and predicted phases of these elements, in the same method. Most of those were relaxed by a learned potential and then loosely by DFT, which in a few left the potential's cell as it was.", "In our tests the cohesive energies of 22 transition metals missed by 0.4 eV per atom on average, and a compound carries its elements' errors in proportion.", "The states at the Fermi level are averaged over about 0.1 eV.", "The formation energy is relative to bcc W, ferromagnetic fcc Ni and fcc Pt.", "Our list of phases has no other structure of this formula, so none was compared."], "values": {"formation_energy_eV_per_atom": -0.21, "energy_above_hull_meV_per_atom": 8, "cohesive_energy_eV_per_atom": 6.31, "band_gap_eV": 0.0, "states_at_fermi_level_per_eV_per_atom": 0.54, "unenhanced_sommerfeld_coefficient_mJ_per_K2_per_mol_of_atoms": 1.27, "density_g_per_cm3": 17.63, "volume_Å3_per_atom": 13.74, "magnetic_order": "none", "formation_energy_with_spin_orbit_eV_per_atom": -0.198, "band_gap_with_spin_orbit_eV": 0.0, "states_at_fermi_level_with_spin_orbit_per_eV_per_atom": 0.53, "dimensions_of_bonding": 3, "is_polar": true, "nearest_neighbours_Å": {"W–Pt": 2.62, "W–Ni": 2.65}, "neighbours": {"W": "5 Pt (1 at 2.62 and 4 at 2.71 Å), 5 Ni (4 at 2.65 and 1 at 2.75 Å) and 2 W at 2.72 Å [cuboctahedron]", "Ni": "5 W (4 at 2.65 and 1 at 2.75 Å), 5 Pt (1 at 2.65 and 4 at 2.69 Å) and 2 Ni at 2.72 Å [cuboctahedron]", "Pt": "5 W (1 at 2.62 and 4 at 2.71 Å), 5 Ni (1 at 2.65 and 4 at 2.69 Å) and 2 Pt at 2.72 Å [cuboctahedron]"}, "lowest_mixture_of_other_formulas": [{"formula": "WNi2Pt", "space_group": "Pnma", "share_of_atoms": 0.667, "formation_energy_eV_per_atom": -0.197, "structure_is_by_analogy": true}, {"formula": "WPt2", "space_group": "Immm", "share_of_atoms": 0.25, "formation_energy_eV_per_atom": -0.348, "structure_is_from": "the Materials Project"}, {"formula": "W", "share_of_atoms": 0.083}], "energy_above_that_mixture_meV_per_atom": 8}, "structure": {"cell": {"a": 2.724, "b": 3.771, "c": 8.023}, "sites": [["W", "2a", 0, 0, 0], ["Ni", "2a", 0, 0, 0.3423], ["Pt", "2a", 0, 0, 0.673]], "relaxed_in": "r²SCAN", "before_relaxation": {"source": "a calculated one from the Alexandria database", "space_group": "Imm2", "cell": {"a": 2.746, "b": 3.816, "c": 8.081}, "sites": [["W", "2a", 0, 0, 0], ["Ni", "2a", 0, 0, 0.3417], ["Pt", "2a", 0, 0, 0.6722]]}}, "notes_on_the_results": {"notes": ["No lower state came from starting with parallel or opposed spins."]}, "run_times": {"relaxation_and_ground_state": ["The learned potential PET-OMat, first guess at the structure, which DFT may not use (3 atoms): 11 s on 4 vCPUs (AMD EPYC).", "Our DFT code, r²SCAN single point, 11 runs: from 7 s (3 atoms, 1,024 k-points, light settings) to 34 s (6 atoms, 480 k-points, spin-polarised, light settings) on 4 vCPUs (AMD EPYC), summing to 3.1 min.", "Our DFT code, r²SCAN relaxation (3 atoms, 960 k-points, 5 steps): 15 s on 4 vCPUs (AMD EPYC).", "Our DFT code, r²SCAN relaxation (3 atoms, 5,488 k-points, 5 steps): 22 s on 16 vCPUs (AMD EPYC).", "Our DFT code, r²SCAN single point with band energies (3 atoms, 1,125 k-points, bands at 711 k-points): 16 s on 4 vCPUs (AMD EPYC).", "Our DFT code, r²SCAN single point with density of states (3 atoms, 3,087 k-points): 23 s on 4 vCPUs (AMD EPYC).", "Our DFT code, r²SCAN+SOC single point with density of states (3 atoms, 3,087 k-points): 28 s on 16 vCPUs (AMD EPYC).", "Together these used 30 vCPU-minutes."]}}